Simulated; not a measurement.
{"material": "amorphous Hf₆₉Si₃₁ oxide", "nominal_atomic_percent": {"Hf": 23.0, "O": 66.67, "Si": 10.33}, "how_its_cells_were_made": "The learned potential PET-MAD-S 1.6 cooled 6 melts of about 100 atoms (starting temperature 4000 to 4400 K) at 88 to 98 K/ps, with its pressure corrected to DFT's, to 45% of their starting temperature, and then to 300 K in a few ps. VASP, in r²SCAN+rVV10 without spin, then relaxed each glass's atoms and volume at 0 K. Springs kept the hot anions from pairing. So fast a quench leaves more disorder than a real glass has, and the composition may really crystallise or unmix.", "cell": "Number 3 of 6. One cell's values scatter about the glass's.", "atoms_in_the_cell": {"Hf": 23, "O": 66, "Si": 10}, "structure": {"method": "A learned potential's quench, last relaxed in r²SCAN+rVV10 by our DFT code.", "cubic_cell_side_angstrom": 10.81, "positions_angstrom": {"Hf": [[5.62, 1.21, 8.97], [0.3, 2.64, 0.21], [6.05, 0.4, 1.1], [2.99, 2.74, 7.65], [5.93, 5.44, 4.86], [8.89, 0.3, 5.01], [3.47, 2.26, 0.72], [4.12, 7.9, 6.97], [3.37, 2.73, 4.18], [9.19, 7.17, 5.66], [10.7, 4.19, 3.69], [3.58, 9.72, 2.98], [1.5, 8.53, 0.85], [0.94, 0.79, 3.17], [4.81, 8.34, 10.14], [7.84, 9.06, 7.81], [5.34, 5.0, 1.8], [5.52, 0.02, 6.0], [2.31, 10.55, 8.91], [6.38, 8.47, 3.82], [8.63, 3.43, 6.06], [8.86, 4.91, 0.99], [5.43, 4.99, 8.02]], "O": [[2.28, 6.36, 10.04], [0.52, 5.5, 8.24], [9.59, 1.42, 6.69], [5.3, 10.29, 10.14], [0.24, 0.31, 5.05], [1.54, 1.49, 1.29], [9.66, 2.68, 4.44], [9.97, 4.3, 10.23], [0.9, 6.8, 1.7], [5.08, 3.04, 8.34], [10.51, 7.74, 4.17], [8.99, 10.01, 9.1], [1.42, 2.32, 6.42], [4.03, 5.14, 3.94], [6.96, 1.45, 2.56], [3.08, 4.72, 8.2], [1.95, 3.92, 0.46], [5.9, 8.93, 6.98], [9.53, 5.87, 2.67], [6.93, 5.45, 9.18], [3.26, 5.89, 1.71], [4.09, 0.77, 7.36], [5.56, 9.47, 2.29], [7.28, 7.03, 5.12], [9.56, 5.13, 5.3], [9.31, 3.83, 7.81], [3.81, 3.37, 5.96], [3.01, 1.54, 9.55], [4.15, 3.24, 2.35], [6.87, 8.18, 9.5], [5.09, 1.51, 4.46], [0.82, 2.96, 8.97], [1.01, 0.02, 7.54], [4.82, 6.15, 6.33], [6.81, 0.38, 7.53], [7.42, 1.87, 5.22], [7.06, 4.32, 1.17], [3.47, 8.63, 0.83], [8.95, 9.37, 6.03], [8.77, 7.33, 7.54], [9.95, 1.1, 10.72], [4.06, 0.54, 1.67], [5.77, 6.76, 0.4], [1.41, 2.78, 3.64], [9.64, 10.81, 3.01], [3.57, 9.08, 8.59], [2.77, 0.63, 3.97], [5.32, 2.0, 0.08], [5.93, 6.54, 3.08], [3.06, 7.72, 3.52], [1.13, 9.65, 10.14], [1.48, 5.46, 3.86], [2.26, 7.15, 7.32], [6.38, 3.8, 3.74], [4.54, 9.29, 4.89], [7.0, 10.26, 4.68], [1.59, 9.81, 2.37], [8.49, 6.65, 0.16], [4.68, 6.88, 8.66], [8.11, 8.6, 2.95], [6.82, 4.43, 6.44], [8.16, 10.2, 0.85], [10.16, 8.56, 1.62], [7.37, 1.11, 10.11], [4.31, 4.52, 10.77], [10.19, 3.49, 1.83]], "Si": [[2.06, 5.99, 8.38], [0.39, 1.09, 6.5], [2.84, 6.14, 3.33], [8.7, 0.22, 10.27], [9.0, 9.6, 2.11], [10.55, 4.17, 8.71], [7.09, 6.71, 10.19], [10.47, 7.22, 2.66], [6.48, 2.17, 3.9], [2.87, 5.21, 0.26]]}}, "density": {"method": "The volume that VASP's r²SCAN+rVV10 gave after the learned potential's quench.", "known_error": "It was 4% from the measured density (root mean square) in 45 oxide glasses and dense films.", "g_per_cm3": 7.15}, "thermal_conductivity": {"method": "Calculated by the harmonic theory of Allen and Feldman, in r²SCAN+rVV10 without spin, by our plane-wave PAW DFT code. That relaxed the cell's atoms again at its volume, to 0.003 eV/Å, and found its force constants by perturbation theory, at 500 eV and Γ. They were interpolated to 4×4×4 wavevectors, with the long-ranged forces of the Born charges. A mode's diffusivity sums its couplings to the others by the heat flux, and we gave that sum's delta function a Gaussian's standard deviation of 1.2 meV, which is four spacings of the lower half of the modes. The modes have Bose–Einstein statistics, and the structure is frozen at every temperature. Anharmonicity, the long free paths of sound waves, any electrons' heat and a film's interfaces are left out.", "known_error": "It usually reads low, and it failed its check on films. For about 55 bulk oxide glasses at room temperature, it gave a median 0.8 of the measured value, and 0.65 to 1.1 for eight in ten. About a quarter of those were measured as diffusivities, which we multiplied by our own heat capacities. For 19 oxide and nitride films the median was 0.8 too, but that range was 0.5 to 1.6, and it predicted the changes between one laboratory's films no better than assuming none. In–Zn and In–Ga–Zn oxides read 0.45 to 0.75, and no oxide of Hf or Zr could be checked. Other temperatures are nearly unchecked, and the cold values can be much lower still, as Si₃N₄'s was at 100 K.", "at_300_k_w_per_m_k": 0.663, "along_x_y_and_z_at_300_k_w_per_m_k": [0.616, 0.683, 0.689], "by_temperature_w_per_m_k": {"100 K": 0.342, "150 K": 0.461, "200 K": 0.549, "250 K": 0.615, "300 K": 0.663, "400 K": 0.725, "500 K": 0.761, "600 K": 0.784}}, "dielectric_response": {"method": "Perturbation theory in r²SCAN+rVV10 by our DFT code, on a shifted 2×2×2 mesh, with the ions' part from the harmonic modes at Γ. One soft mode can dominate that part in a cell.", "known_error": "These weren't themselves checked against measurements. In 356 oxide cells both constants were a median 2% above those of a method in VASP, whose static constant erred by about 25% against measured oxides. That one was 1.6 to 1.8 times too high for five of nine films with much La or Zr, and only 0.4 to 0.6 of the four highest measured constants, those of Nb₂O₅, SrTa₂O₆, LaLuO₃ and a bismuth borate.", "electronic_dielectric_constant": 3.64, "static_dielectric_constant": 13.1, "mean_born_charges_e": {"Hf": 4.8, "O": -2.21, "Si": 3.55}}, "run_times": ["r²SCAN+rVV10 relaxation, perturbation theory with a field and Allen–Feldman sums in our DFT code (99 atoms): 773 s on 16 vCPUs (AMD EPYC)."]}